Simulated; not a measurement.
{"formula": "AgGaTe2", "space_group": "I-42d", "property": "point defect", "of": {"defect": "Ag on Ga's site"}, "method": {"name": "HSE06 supercell at one k-point, with the atoms relaxed from where r²SCAN+rVV10 left them after a search in PBEsol, and corrected for its size, with r²SCAN+rVV10's changes of energy in a larger supercell of 96 atoms", "program": "VASP 6.6.1, with our DFT code for the band gap and the permittivities, and pydefect 0.10.1 for the correction", "known_error": "This sort of defect wasn't checked systematically, but donors' levels deeper than 0.1 eV were 0.3 eV from measured ones on average, and anion vacancies' 0.5 eV; those tests had no larger supercell and no relaxation in the hybrid."}, "notes": ["Charges from +2 to −4 were calculated, in a supercell of 48 atoms whose images lie 11.7 Å apart. There, at one mean-value k-point, away from Γ, VASP relaxed 23 defect structures with PBEsol, and then, with r²SCAN+rVV10, the best at each charge that the defect held. A relaxation stops, often at its first step in the second functional, once it is predicted to gain under 4 meV more in the first or 8 meV in the second, and that gain is counted. One that runs out of steps may have up to 50 meV left. The size correction (after Kumagai and Oba) uses a static permittivity of 11.9 to 12.3 by axis.", "Where Ag has a partly filled d or f shell, its levels are less sure, since its starting structures and spins come from semilocal functionals, and a hybrid too can misplace such a shell.", "Only the nearest neighbours are listed, so longer bonds may be left out.", "The remaining notes are on the crystal's structure and ground state.", "r²SCAN+rVV10 puts Cu's and Ag's filled d levels too high, so such a compound's gap is typically 0.6 to 1.1 eV too narrow, and can close.", "With spin–orbit coupling a gap in r²SCAN+rVV10 is usually too narrow, so it needn't be nearer the real one than the gap without."], "caution": "Some of these results are doubtful; see the notes after them.", "values": {"host_band_gap_eV": 1.27, "stable_charges": [0, -1, -2], "transition_levels": [{"charges": "0/-1", "above_valence_band_eV": null, "below_conduction_band_eV": null}, {"charges": "-1/-2", "above_valence_band_eV": null, "below_conduction_band_eV": null}]}, "structure": {"cell": {"a": 6.327, "c": 12.049}, "sites": [["Ag", "4a", 0, 0, 0], ["Ga", "4b", 0, 0, 0.5], ["Te", "8d", 0.2685, 0.25, 0.125]], "relaxed_in": "r²SCAN+rVV10", "starting_structure": "a measured one from the Crystallography Open Database"}, "ground_state": {"method": "r²SCAN+rVV10", "program": "our DFT code", "energy_above_hull_meV_per_atom": 0, "magnetic_order": "none"}, "notes_on_the_results": {"notes": ["VASP then relaxed the perfect cell and five of the defect's structures in HSE06, on the same lattice but without dispersion forces. The perfect cell's atoms moved by up to 0.02 Å, which gained 0.02 eV, and the defect's structures were given the same moves beforehand. The valence-band top is the perfect cell's highest level, moved by r²SCAN's step from its k-point to the true top. The gap of 1.27 eV is HSE06's by our DFT code on r²SCAN's structure, plus the 0.03 eV by which relaxing widened it at the cell's k-point. These values leave out spin–orbit coupling, which narrows the ground state's gap by 0.18 eV.", "A carrier is widely spread in the hybrid. In so small a cell its exchange with itself and the size correction then make its level too deep, so that isn't settled. In our tests such acceptors came out 0.15 to 0.35 eV deeper than measured.", "With r²SCAN+rVV10, VASP also relaxed the states that are stable or nearly so in a larger supercell, of 96 atoms whose images lie 14.7 Å apart, and corrected them likewise. That changed their energies by +0.09 eV at +1, +0.06 eV at 0, +0.05 eV at −1 and −0.04 eV at −2. HSE06 wasn't run in that cell, and its energies at those charges are given the same changes.", "As the Fermi level rises through the gap, the defect's charge goes from 0 to −1, then −2. (0/−1) isn't settled, and came out 0.19 eV above the valence-band top and 1.08 eV below the conduction-band bottom. (−1/−2) isn't settled, and came out 0.54 eV above the valence-band top and 0.74 eV below the conduction-band bottom. No positive state was found to be stable in the gap (though the crossing (+1/0) lies only 0.07 eV inside the valence band).", "Counting from the valence-band top, the study from r²SCAN+rVV10's energies, in HSE06's gap of 1.24 eV on r²SCAN's structure, has (0/−1) at 0.08 eV; (−1/−2) at 0.38 eV.", "At a charge of −2, it has 4 Te at 2.72 Å, where Ga had 4 Te at 2.62 Å. At a charge of −1, with one unpaired electron and 43% of the atoms' spin on two Te and one Ag, it has 4 Te at 2.71 to 2.73 Å, where Ga had 4 Te at 2.62 Å. At a charge of 0, it has 4 Te at 2.72 Å, where Ga had 4 Te at 2.62 Å.", "The defect's own relaxation in HSE06 gained 0.01 eV at +2, 0.01 eV at +1, 0.01 eV at 0, 0.01 eV at −1 and 0.01 eV at −2. At a charge of 0 and −1 a carrier has a wide orbital, which in so small a cell gains up to 0.09 eV too much by exchange with itself, so it may be bound that much less.", "The following capture's numbers are only for information, and aren't settled, since its level isn't. At a charge of −1 the defect can capture an electron from the conduction-band bottom, which frees 0.74 eV. The atoms then move, by 1.9 amu^½ Å in mass-weighted distance, and give 0.08 eV to phonons, so the emission peaks at 0.66 eV. Of that relaxation, 0.04 eV is the correction for the cell's size, mostly for the ions' polarisation beyond it. The motion and its forces are only those within the cell. They relax too little within the cell for the phonons' energy to be told from noise, but by a classical estimate the band is 0.15 eV wide at half its height at 300 K. As it came, that energy is 19 meV, for a Huang–Rhys factor of 4.1, which is only for information. The two states' parabolas cross 1.4 eV up, which is the classical barrier to capture without light. Any error in HSE06's gap passes into these energies.", "In r²SCAN another spin lay about as low at a charge of 0. The hybrid may not have been run with that spin, so such a charge may be more stable than it seems here.", "The remaining notes are on the crystal's structure and ground state.", "Learned potentials relaxed some other structures of this formula and put them higher, and DFT didn't calculate them, so one may still be lower."]}, "run_times": {"this_property": ["Our DFT code, r²SCAN single point, 2 runs (8 atoms): 6 s (36 k-points) and 11 s (147 k-points) on 4 vCPUs (AMD EPYC).", "Our DFT code, r²SCAN single point with band energies, 3 runs (8 atoms): from 11 s (5×5×5 k-mesh, bands at 3 k-points) to 21 s (5×5×5 k-mesh, bands at 61 k-points) on 4 vCPUs, summing to 43 s.", "Our DFT code, HSE06 single point with band energies (8 atoms, 75 k-points, bands at 1 k-point): 46 s on 16 vCPUs (Intel Xeon 6975P-C).", "Our DFT code, HSE06 single point (8 atoms, 75 k-points): 53 s on 16 vCPUs (Intel Xeon).", "Our DFT code, r²SCAN DFPT Γ-point phonons, permittivity and Born charges with their ground state (8 atoms, 147 k-points, further k-points of its own for the field's response): 2.3 min on 16 vCPUs (AMD EPYC).", "pydefect, finite-size charge corrections, 31 runs: 2 to 4 s each on 4 vCPUs, summing to 74 s.", "Its runs, timed or not, include those on the perfect crystal, and the semilocal search for the defect's structures."]}}